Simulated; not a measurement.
{"formula": "SrRu2Sb2", "space_group": "I4/mmm", "property": "relaxed structure and formation energy", "method": {"name": "r²SCAN", "program": "dft", "known_error": "On compounds other than oxides and halides in our tests, it missed measured formation enthalpies by 0.06 eV per atom and volumes by 1.6% on average. Its competing phases and elements may have used any of our builds. Put on one zero, their energies agreed within 0.13 meV per atom in nine of ten, but about one magnetic run in fifty ended in another state."}, "notes": ["A learned potential took the relaxation's first steps, and DFT finished it. No distortion of lower symmetry was looked for, except any that an order of spins or orbitals brings, so the crystal may be unstable against one.", "The values with spin–orbit coupling rest on a further run, with no atom moved. All the others leave it out.", "The hull is built from a list of measured and predicted phases of these elements, in the same method. Most of those were relaxed by a learned potential and then loosely by DFT, which in a few left the potential's cell as it was.", "In our tests the cohesive energies of 22 transition metals missed by 0.4 eV per atom on average, and a compound carries its elements' errors in proportion.", "The states at the Fermi level are averaged over about 0.1 eV.", "The formation energy is relative to fcc Sr (ferromagnetic in r²SCAN, unlike the real metal; the moments lower that metal by about 8 meV per Sr atom), hcp Ru and rhombohedral Sb.", "Our list of phases has no other structure of this formula, so none was compared.", "The relaxed crystal is itself among the listed phases, one from the Materials Project."], "structure": {"cell": {"a": 4.463, "c": 11.39}, "sites": [["Sr", "2a", 0, 0, 0], ["Ru", "4d", 0, 0.5, 0.25], ["Sb", "4e", 0, 0, 0.3631]], "relaxed_in": "r²SCAN", "before_relaxation": {"source": "a calculated one from the Materials Project", "space_group": "I4/mmm", "cell": {"a": 4.494, "c": 11.441}, "sites": [["Sr", "2a", 0, 0, 0], ["Ru", "4d", 0, 0.5, 0.25], ["Sb", "4e", 0, 0, 0.3636]]}}, "values": {"formation_energy_eV_per_atom": -0.505, "energy_above_hull_meV_per_atom": 48, "cohesive_energy_eV_per_atom": 4.4, "band_gap_eV": 0.0, "states_at_fermi_level_per_eV_per_atom": 0.31, "unenhanced_sommerfeld_coefficient_mJ_per_K2_per_mol_of_atoms": 0.72, "density_g_per_cm3": 7.81, "volume_Å3_per_atom": 22.69, "magnetic_order": "none", "formation_energy_with_spin_orbit_eV_per_atom": -0.501, "band_gap_with_spin_orbit_eV": 0.0, "states_at_fermi_level_with_spin_orbit_per_eV_per_atom": 0.31, "dimensions_of_bonding": 3, "is_polar": false, "nearest_neighbours_Å": {"Ru–Sb": 2.58, "Sr–Sb": 3.52}, "neighbours": {"Sr": "8 Sb at 3.52 Å and 8 Ru at 3.62 Å [2 more Sb at 4.14 Å]", "Ru": "4 Sb at 2.58 Å, 4 Ru at 3.16 Å and 4 Sr at 3.62 Å", "Sb": "4 Ru at 2.58 Å, 1 Sb at 3.12 Å and 4 Sr at 3.52 Å [1 more Sr at 4.14 Å]"}, "lowest_mixture_of_other_formulas": [{"formula": "SrSb", "space_group": "P-62m", "share_of_atoms": 0.4, "formation_energy_eV_per_atom": -1.17, "structure_is_by_analogy": true}, {"formula": "RuSb2", "space_group": "Pnnm", "share_of_atoms": 0.3, "formation_energy_eV_per_atom": -0.286, "structure_is_from": "the Materials Project"}, {"formula": "Ru", "share_of_atoms": 0.3}], "energy_above_that_mixture_meV_per_atom": 48}, "notes_on_the_results": {"notes": ["No lower state came from starting with parallel spins."]}, "run_times": {"relaxation_and_ground_state": ["The learned potential PET-MAD, first guess at the structure, which DFT may not use (5 atoms): 10 s on 4 vCPUs (AMD EPYC).", "r²SCAN single point, 5 runs (5 atoms): from 6 s (256 k-points, light settings) to 10 s (864 k-points) on 4 vCPUs (AMD EPYC), summing to 41 s.", "r²SCAN relaxation (5 atoms, 400 k-points, 5 steps): 14 s on 4 vCPUs (AMD EPYC).", "r²SCAN single point with band energies (5 atoms, 400 k-points, bands at 184 k-points): 18 s on 4 vCPUs (AMD EPYC).", "r²SCAN single point with density of states (5 atoms, 243 k-points, 1,944-point k-mesh for the density of states): 9 s on 4 vCPUs (AMD EPYC).", "r²SCAN+SOC single point with density of states (5 atoms, 243 k-points, 1,944-point k-mesh for the density of states): 13 s on 16 vCPUs (AMD EPYC).", "Together these used 9.6 vCPU-minutes."]}}